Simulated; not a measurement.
{"formula": "HfV2", "space_group": "I4_122", "property": "magnetocrystalline anisotropy and orbital moments", "method": {"name": "r²SCAN with spin–orbit coupling, in the projected form, by second variation, summed by tetrahedra, without the spins' canting", "program": "dft", "known_error": "On 20 ferromagnetic metals in our tests, given their measured structures and orders, it had the measured easy direction for 16 and the anisotropy constant within a factor of two for 10, but another order can reverse its sign. r²SCAN has no unique form for spins that can tilt. On 60 random magnets with small cells, in the DFT code but with smearing, older PAW data and coarser k-meshes, the spin–orbit part in its multicollinear form, which we trust less, differed from the projected form's by a median of 21%, and had the other sign for 6."}, "notes": ["With so heavy an element, second variation can be a third off a self-consistent result.", "The remaining notes are on the crystal's structure and ground state.", "r²SCAN can give a metal moments that are too large, or that the real one lacks, and can choose the wrong order."], "caution": "The crystal's structure or ground state is in some doubt; see the notes after the results.", "structure": {"cell": {"a": 5.403, "c": 6.892}, "sites": [["Hf", "4a", 0, 0, 0], ["V", "8f", 0.5083, 0.25, 0.125]], "relaxed_in": "r²SCAN", "starting_structure": "a measured one from the Crystallography Open Database"}, "values": {"anisotropy_constant_MJ_per_m3": -0.95, "anisotropy_energy_meV_per_magnetic_atom": -0.15, "easy_plane_at_right_angles_to": "c", "direction_is_clear_of_the_k_point_error": true, "orbital_moments_μB": {"spins along c": {"V": -0.034}, "spins along a": {"V": -0.042}}}, "ground_state": {"method": "r²SCAN", "program": "dft", "energy_above_hull_meV_per_atom": null, "magnetic_order": "antiferromagnetic"}, "notes_on_the_results": {"notes": ["In the calculated order, spins are parallel out to 2.53 Å, and opposed in all of the V–V pairs at 2.62 Å and in all at 2.70 Å. The real crystal's pattern can be another.", "Spin–orbit coupling is added to the collinear state by second variation. In r²SCAN the spin moments within atomic spheres are V ±1.08 μB.", "The spins lie in the plane at right angles to c. Along c they cost 0.150 meV per magnetic atom more, so K = −0.95 MJ/m³, to within about 0.20 from the k-points and how they are summed.", "In meV per magnetic atom, the energy along a less that along c is made of −0.095 from spin–orbit coupling in second variation with smearing, −0.063 from removing the smearing and +0.009 from the dipolar fields between the atoms (without a sample's shape). Half the change in each element's spin–orbit energy is Hf −0.099, V +0.013. That splits what two elements cause together equally between them, and would add up to the first part if second order were exact. The shares leave out what removing the smearing adds, so they are at best a rough guide to which element causes the anisotropy.", "Orbital moments are means over a site's atoms, projected on orthogonalised (Löwdin) atomic orbitals, in second variation, and positive where parallel to the atom's spin.", "The dipolar part is summed over the spin density of the run without spin–orbit coupling. It leaves out each atom's field on itself, taking an atom to be all the points that lie nearest to it.", "In its projected form, r²SCAN sees the spin density only along the direction that is being tested, so a tilt of the spins away from that direction has no exchange field. Symmetry lets the spins cant when they lie along some of these directions. The projected form leaves out the energy of that canting, which can exceed the whole anisotropy, and reverse its sign.", "The finest k-mesh has 5,832 points. The directions' energies are summed on it by tetrahedra, which have no smearing but converge more slowly with the k-mesh. The density, the spin and orbital moments and the elements' shares have a Gaussian smearing of 0.1 eV. The PAW data and the cutoff, of 429 eV, are the defaults of the DFT code.", "The anisotropy is for 0 K, and includes the dipolar energy. We haven't tested the orbital moments against measurements. The anisotropy belongs to the distorted crystal, and can be quite different in space group Fd-3m, with which the relaxation began.", "The remaining notes are on the crystal's structure and ground state.", "The crystal's structure is within 0.1 Å of space group I4_1/amd.", "The crystal's relaxation began in space group Fd-3m with 6 atoms in the primitive cell, and didn't keep that symmetry.", "Against the structure on which the magnetic orders were first compared, the lowest one's relaxation strains the crystal by up to 6.9% and shifts atoms by up to 0.04 Å.", "The energy above the hull isn't given."]}, "run_times": {"this_property": ["r²SCAN single point (12 atoms, 216 k-points, spin-polarised): 26 s on 8 vCPUs (Intel Xeon).", "NumPy and SciPy, dipolar sum over the spin density: 4 s on 8 vCPUs (Intel Xeon).", "r²SCAN single point with force-theorem magnetic anisotropy, continued from the converged state, 2 runs (12 atoms, 216 k-points, spin-polarised): 3.6 min (1,728-point k-mesh for the non-self-consistent bands) and 7.7 min (5,832-point k-mesh for the non-self-consistent bands) on 8 vCPUs (Intel Xeon).", "Together these used 95 vCPU-minutes."]}}